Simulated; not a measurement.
{"film": "CuAl2", "face": "θ-CuAl₂(001)", "precursor": "Cu(acac)2", "co_reactants": ["AlCl3", "H2"], "abbreviations": {"Hacac": "acetylacetone (enol), C5H8O2", "acac": "acetylacetonate, C5H7O2"}, "about": "A calculated cycle of thermal atomic layer deposition (ALD), in growth on one face of the film itself, so it says nothing of nucleation on another material. Its values are calculated, and use a measurement only where they say so. The precursor and the process may never have been tried, and volatility wasn't calculated. * marks an adsorbed species, (g) a gas and (s) a solid. Formulas show which atoms are joined, and no multiple bonds.", "caveat": "In rev-vdW-DF2's tests of this slab with Cl, CO and an adatom, a finer k-mesh than the energies' moved an energy of adsorption by up to 0.07 eV (5.8%), a wider cell (where the site was the same) by 0.02 eV (1.8%), and more held layers by 0.10 eV (8.0%), where the percentages are of those energies' mean size. The film is taken to be this form of the crystal, though it may grow in another, or be amorphous.", "series": ["Thermal ALD on θ-CuAl₂(001) with AlCl3 and then H2, in which the metal's precursor changes", "Thermal ALD on θ-CuAl₂(001) from Cu(acac)2, in which the co-reactant changes", "Thermal ALD from Cu(acac)2 and AlCl3 and then H2, in which the film or its face changes"], "conditions": "Cu(acac)2 at 10 Pa for 2 s, then AlCl3 at 100 Pa for 10 s, then H2 at 100 Pa for 10 s, each followed by 5 s in vacuum. Single AlCl3 units are in equilibrium with larger molecules, which are taken to land as such units with no barrier.", "method": {"slab": "The slab was cut from the crystal at rev-vdW-DF2's lattice (a = 6.044, c = 4.870 Å), and is 7.1 Å thick, with its lowest 55% of atoms held and Al outermost. In rev-vdW-DF2 it had the lowest surface energy of 29 endings of 9 low-index faces that aren't polar, each in its smallest cell, at chemical potentials midway between those of the film's equilibria with its two neighbouring solids.", "dft": "Plane-wave PAW DFT in our DFT code. Each adsorbed fragment and each step was calculated alone on a slab about 11 to 14 Å wide. Learned potentials proposed poses and paths, and rev-vdW-DF2 gave the structures and the adsorbates' harmonic vibrations. r²SCAN+rVV10, optB88-vdW and RPBE are single points on those. optB88-vdW is close kin to rev-vdW-DF2, so their agreement shows little. RPBE has no dispersion, and can leave a molecule unbound on those structures, which acts as a false barrier to its landing, so its kinetics means little for bulky precursors.", "network": "The steps were listed by rule: the loss of each ligand, the scissions of small fragments, chosen transfers of H and of ligands, and the ways to volatile products. A step outside that list may be faster. A metal complex or silane that any of our cycles doses is taken only in the pose in which it lands, even where a step makes it on the face. Some have a form that is lower by 0.2 to about 2 eV, so such a step can be far too slow. A larger ligand breaks down only by the one or two routes that a rough search with the learned potential PET-MAD found easiest, and takes H in one order. That choice matters: for one Ru precursor, adding other cycles' carbon fragments cut the growth 7 to 600 times, and the precursor's own deposition thousands of times. The co-reactant by itself runs on all this cycle's steps, which depend on the precursor's ligands, so its own deposit, and whether growth counts as self-limited, can differ greatly between cycles on one face.", "rates": "Harmonic transition-state theory, on the adsorbates' own modes less a saddle's lowest, with those under 50 cm⁻¹ raised to that, and ideal gases with their full entropy. There's no tunnelling, and equivalent paths count once. Diffusion and a molecule's landing in its adsorbed state are assumed to have no barrier. An atom joins or leaves a solid, with no barrier, as a bare adatom. On a flat face a lone one usually lies well above the solid, so the last ligand may leave more easily at a real step or island. A metal atom can also do so with one of the face's O, as at a kink, and in a further run with one halogen. Either can give etching, which may or may not be real. Where DFT's layers of a compound film's own elements, or of Al or Zn, gather into islands, atoms also pass straight between those and the solids, which can speed etching as well as growth, though a step's values are a lone adatom's. Other atoms first have to leave theirs.", "simulation": "Our own mean-field rate equations, with 15 sites a nm² and nothing fitted to measurements, ran from the clean face for up to 100 cycles. Residues can go on building up for thousands, so even a growth that isn't marked as still changing may later fall, or stop. By-products never return, one with a metal, Si or B but no C or H leaves no faster than its vapour pressure in that functional allows (where it isn't also a reactant, and the calculated solids and 100 Pa of O2 can make it up; RPBE's is often many powers of ten above the others', and can give false etching), and the face keeps its structure. In a cycle, residues stay on top and block the face, and a solid that their chemical potentials favour is only noted. The precursor was also run by itself, on the steps that all its cycles on this face share, and once more with its metal's carbides, nitrides, oxides and phosphides free to grow and one atomic layer of the film within reach. Any carbon of its own can also become graphite, with no barrier, in a third such run, and in no other. In those three its own O, and its N except on a nitride, are crowded as its other fragments are. No other solid has a surface of its own, so the model can miss the growth of an oxide that ends a real window. The cycles ended sooner only where they repeated exactly, or were very slow to integrate. Any others are marked as still changing if their deposit varied by over 5% plus 0.005 atoms a nm² in the last 30, unless they swing. A swing's mean can depend on the time steps. The metal and each calculated compound of the film's two elements can grow, with no barrier to nucleation or to mixing, though a bare metal atom reaches a compound only through its pure solid, and one atomic layer of the earlier film can react in each cycle, or in the whole of a reactant's run by itself. Many windows rest on that depth. Bare foreign adatoms that are under 1e-20 a site name no solid, unless the face also holds islands of them, or bare carbon chains.", "crowding": "A fragment's binding weakens as in DFT's layers of it, or of one with the same two or more atoms other than H, and steeply beyond the densest, which a small cell can make too sharp for a large ligand. Any other, and NH3, is raised by the layer's spreading pressure times its van der Waals footprint, and if it's volatile by at most its binding. Any attraction in DFT's layers is left out, unless single atoms gather into islands. A gas with a calculated vapour pressure counts as volatile above 1e-4 Pa, a sharp switch that can itself start or stop the growth. Only this cycle's own layers lend their curves, so another cycle on this face may crowd the same fragment differently. A molecule that may lie on top of the layer takes almost no room, so one that evaporates slowly can pile up past a layer. A metal complex's saddle is raised as its reactants are, and any other by the mean of its two sides. There are no hydrogen bonds between unlike species, so NH3 and H2O are hindered too much. In 5678 of our rev-vdW-DF2 calculations of a fragment or a saddle in a layer of another, made after this rule was chosen, the mean rise was 0.52 eV, and 0.80 eV by this rule, whose mean error was 0.50 eV (77% of the rises' mean size). 40% of those layers were of O, CO, Cl or F, and 75% on pure metals. A full layer can jam, since a step's products need their whole size in it, which can give a false lack of growth. Growth can be very sensitive to those sizes: making one residue 7% smaller cut one cycle's a hundredfold, and giving fragments that differ only in H their own sizes, in place of one, moved some onsets by over 200 K, in several functionals alike. The model also assumes that H crowds only H, that bare metal atoms crowd only each other, that a co-reactant's own O, N, halogen, Si, B, Al or Zn species crowd only each other (but for O beside a halide or oxide precursor), and that all the rest crowd each other. In DFT's layers those groups do crowd each other. The assumption stands in for a real layer's defects and for reactions on top of it, so the groups' amounts can add up to more than a real face holds. One further run has a single group. Where a layer was calculated in two cells, and its lone fragment binds more strongly in the wider one than in the narrower, that gain is left out, as is any smaller repulsion."}, "checks_against_measurements": ["This model missed our pass mark against published processes (70% of each outcome right, and temperatures within 50 K, better than guessing their median and 75% in order). So did an earlier version, whose cases guided its changes. It ran at its own doses, on flat faces, and is fitted to no case, but wasn't built blind to any. Growth counted, self-limited or not, at any temperature that the paper tried, unless one foreign solid stayed favoured. The figures are rev-vdW-DF2's. Its new cases are too few for a pass. Of 6 processes that grew the metal, it grew it in 3, but all of those are just old cases with one more dose. In 6 that grew an oxide or a nitride, it grew no metal, but nothing else either. For 7 precursors, its temperatures of decomposition were a mean 219 K from the published ones (42% of the absolute temperature; +162 K with its sign), or 120 K (23%; +40 K) if their carbon can become graphite, against 85 K for guessing their median. Many of the published ones are only upper bounds, and one is disputed. On the old cases, which are no test of the changes, it grew the metal in 19 of the 24 that did (RPBE in 4, and rev-vdW-DF2 in 2 if every adsorbate crowds every other), and wrongly in 3 of the 11 that didn't. It was off by 78 K (16%; +58 K) in 18 lowest reported temperatures of growth, against 47 K for guessing, and by 267 K (50%; +255 K) in 8 of decomposition, or 126 K (24%; +37 K) with graphite, against 86 K. Temperatures outside 50 to 650 °C count as those ends, and without graphite 9 of the 15 precursors didn't decompose below 650 °C. Most of the processes that grew the metal burn the ligands of Ru, Rh or Ir, and none confirms the model's growth from a chloride, or of a silicide or an aluminide.", "Against the tabulated enthalpies of 26 whole reactions of 12 precursors (halides, carbonyls and RuO₄), for each molecule of precursor, the mean absolute error was 1.57 eV (47% of the mean size) in rev-vdW-DF2, 1.59 (47%) in r²SCAN+rVV10, 1.94 (57%) in optB88-vdW and 1.76 (52%) in RPBE. Every one was too far uphill in every method, so the methods' spread doesn't show this error. VASP repeated three of them in all but RPBE, and was a further 0.05 to 0.36 eV uphill (2% to 13% of the error). In rev-vdW-DF2, 93 differences between them of over 0.3 eV (5.1 on average) were 15% off, and 95% had the right sign. So rev-vdW-DF2 missed our pass mark (0.5 eV and 15%). For 3 that burn two precursors' ligands, the mean absolute error was 5.53 eV (8.9% of the mean size) in rev-vdW-DF2, 4.46 (7.1%) in r²SCAN+rVV10, 5.67 (9.1%) in optB88-vdW and 4.88 (7.8%) in RPBE. So rev-vdW-DF2 missed our pass mark (the same).", "Against 15 barriers of small molecules on Ru, Rh, Ir and NiAl, derived from measurements (three are those of functionals that match molecular beams, one of them RPBE), the mean absolute error was 0.41 eV (46% of the mean size) in rev-vdW-DF2, 0.50 (55%) in r²SCAN+rVV10, 0.35 (39%) in optB88-vdW and 0.16 (18%) in RPBE. On average rev-vdW-DF2 put the 7 from the gas 0.56 eV (77%) too low, the 5 splittings on the surface 0.29 eV (31%) too low and the 3 recombinations 0.28 eV (22%) too high. In rev-vdW-DF2, 29 differences between them of over 0.2 eV (0.87 on average) were 58% off, and 86% had the right sign. So rev-vdW-DF2 missed our pass mark (0.2 eV and 25%, with differences under 50% off and 85% right in sign). RPBE met it. Trends between faces are barely tested. No measured case had a halogen, a precursor or a large ligand, or was on Mo or a silicide.", "Against 9 binding energies of H, O and small molecules on Ru, Rh and Ir, derived from measurements, the mean absolute error was 0.33 eV (29% of the mean size) in rev-vdW-DF2, 0.49 (43%) in r²SCAN+rVV10, 0.33 (29%) in optB88-vdW and 0.29 (25%) in RPBE. In rev-vdW-DF2, all of them were too strong. RPBE's error is mostly that of NH₃ and two alkanes, which it binds too weakly or not at all. In rev-vdW-DF2, 7 differences between them of over 0.2 eV (0.61 on average) were 25% off, and 100% had the right sign. So rev-vdW-DF2 missed our pass mark (0.2 eV and 25%, with differences under 50% off and 85% right in sign). Trends between faces are barely tested. No measured case had a halogen, a precursor or a large ligand, or was on Mo or a compound."], "this_network": {"fragments": 85, "steps": {"with a saddle": 113, "with no saddle on their lowest proposed path": 2, "with an estimated top": 1, "dropped, since a fragment of theirs falls apart by itself": 2}, "layers": 15}, "how_steps_are_given": "Each functional's list is the reaction energy and the barrier (electronic, in eV), and log10 of the rate constant per second at 200, 300 and 400 °C. All are for the bare face, and count from reactants that lie apart, so crowding changes them. A rate is the constant times each reactant's coverage, and a landing's is for one site at its dose's pressure. The bonds and the prefactor are rev-vdW-DF2's, and the prefactor goes with the electronic barrier at 300 °C. The lists of fastest steps rank only scissions, chosen transfers and desorption, and not additions or most other reverse steps, which may be faster.", "cycle": {"simulation": "rev-vdW-DF2's at 400 °C", "outcome": "no growth of CuAl2", "route": "A closed route for one unit of film, which doesn't run at any useful rate. It's pieced together from the commonest steps in any of that simulation's cycles, with a preference for taking up a co-reactant and for ordinary by-products.", "net": {"reaction": "Cu(acac)2(g) + 2 [AlCl3]2(g) + 4 H2(g) → CuAl2(s) + 2 Al(acac)Cl2(g) + 8 HCl(g)", "electronic energy, and free energy at 200, 300 and 400 °C with each gas at 1 bar, in eV": {"rev-vdW-DF2": [4.37, 2.24, 1.8, 1.37], "r²SCAN+rVV10": [4.95, 2.81, 2.37, 1.94], "optB88-vdW": [5.05, 2.92, 2.48, 2.04], "RPBE": [3.99, 1.86, 1.42, 0.98]}, "agreement": "The functionals agree on the sign at 300 °C, where they differ by up to 1.06 eV, or 53% of its mean size.", "by_other_methods": {"about": "Enthalpy at 298 K, partly from measurement. The gases and the solid's free atoms are in each method, in Gaussians, with rev-vdW-DF2's vibrations. The atoms condense by their elements' measured enthalpies of sublimation (CRC Handbook, 2000), and a compound forms from its elements in rev-vdW-DF2. It has no spin–orbit coupling, whose lowering of a heavy atom would put deposition further downhill. No rate or simulation uses it. Against the tabulated enthalpies of 12 reductions of gaseous halides and oxides by H₂, the mean absolute error was 0.46 eV (20% of the mean size) in ωB97M-V, 0.55 (23%) in ωB97M(2) and 0.35 (15%) in CCSD(T). So ωB97M-V missed our pass mark (0.5 eV and 15%). On the 26 reactions by which the slabs' methods were checked, the mean absolute error was 0.72 eV (21% of the mean size) in ωB97M-V, 0.85 (25%) in ωB97M(2) and 0.32 (9.4%) in CCSD(T). On the 3 that burn ligands, the mean absolute error was 1.68 eV (2.7% of the mean size) in ωB97M-V, 1.68 (2.7%) in ωB97M(2) and 0.32 (2.1%) in CCSD(T) (on the 1 that gave a value). No scored case had Rh or Ir.", "enthalpy_at_25_°C_eV": {"ωB97M-V": 4.9, "ωB97M(2)": 4.69}}}, "doses": [{"dose": "Cu(acac)2", "sum": "CuAl2(s) + Cu(acac)2(g) → 2 Cu(s) + 2 Al(acac)*", "steps": [{"step": "Cu(acac)2(g) → Cu(acac)2*", "rev-vdW-DF2": [-4.62, 0.0, 3.7, 3.7, 3.6], "r²SCAN+rVV10": [-4.73, 0.0, 3.7, 3.7, 3.6], "optB88-vdW": [-4.96, 0.0, 3.7, 3.7, 3.6], "RPBE": [-2.21, 0.0, 3.7, 3.7, 3.6]}, {"step": "Cu(acac)2* → Cu(acac)* + acac*, with no saddle by assumption", "note": "Many starts of Cu(acac)2* fell apart as they relaxed on the learned potential PET-MAD, so the simulation lets it split and rejoin with no saddle, beside any path that has one. DFT didn't test that.", "reaction_energy_eV": {"rev-vdW-DF2": -1.49, "r²SCAN+rVV10": -1.41, "optB88-vdW": -1.62, "RPBE": -1.33}}, {"step": "Cu(acac)* → Cu* + acac*", "rev-vdW-DF2": [-0.25, 0.25, 10.2, 10.6, 11.0], "r²SCAN+rVV10": [-0.4, 0.32, 9.5, 10.1, 10.5], "optB88-vdW": [-0.21, 0.32, 9.5, 10.1, 10.5], "RPBE": [-0.21, 0.23, 10.5, 10.9, 11.2], "bonds_at_the_saddle": "Cu–O 3.19 Å", "log10_prefactor": 12.9}, {"step": "Cu* → Cu(s)", "reaction_energy_eV": {"rev-vdW-DF2": -0.4, "r²SCAN+rVV10": -0.4, "optB88-vdW": -0.36, "RPBE": -0.32}}, {"step": "1/2 CuAl2(s) → 1/2 Cu(s) + Al*", "times": "2", "reaction_energy_eV": {"rev-vdW-DF2": 0.31, "r²SCAN+rVV10": 0.4, "optB88-vdW": 0.26, "RPBE": 0.27}}, {"step": "Al* + acac* → Al(acac)*", "times": "2", "note": "Its top is the highest of several saddles.", "rev-vdW-DF2": [0.39, 1.02, 2.3, 4.2, 5.5], "r²SCAN+rVV10": [0.44, 1.2, 0.3, 2.6, 4.1], "optB88-vdW": [0.34, 1.01, 2.4, 4.3, 5.6], "RPBE": [0.58, 1.2, 0.3, 2.6, 4.1], "bonds_at_the_saddle": "Al–O 2.36 Å", "log10_prefactor": 13.1}]}, {"dose": "AlCl3", "sum": "2 Cu(s) + 2 Al(acac)* + 2 [AlCl3]2(g) → 2 CuAl2(s) + 2 Al(acac)Cl2(g) + 8 Cl*", "steps": [{"step": "[AlCl3]2(g) → 2 AlCl3*", "times": "2", "rev-vdW-DF2": [-2.4, 0.0, 4.6, 3.9, 2.5], "r²SCAN+rVV10": [-2.17, 0.0, 4.7, 4.5, 3.7], "optB88-vdW": [-2.55, 0.0, 4.7, 4.1, 2.8], "RPBE": [-1.34, 0.0, 2.6, 1.1, 0.0]}, {"step": "AlCl3* → AlCl2* + Cl*", "times": "4", "rev-vdW-DF2": [0.07, 0.28, 10.0, 10.5, 10.9], "r²SCAN+rVV10": [0.07, 0.33, 9.4, 10.0, 10.5], "optB88-vdW": [0.01, 0.28, 10.0, 10.5, 10.8], "RPBE": [0.0, 0.26, 10.2, 10.7, 11.0], "bonds_at_the_saddle": "Al–Cl 3.22 Å", "log10_prefactor": 13.0}, {"step": "AlCl2* → AlCl* + Cl*", "times": "4", "rev-vdW-DF2": [0.21, 0.42, 8.5, 9.3, 9.9], "r²SCAN+rVV10": [0.35, 0.57, 6.9, 8.0, 8.7], "optB88-vdW": [0.29, 0.45, 8.3, 9.1, 9.7], "RPBE": [0.28, 0.35, 9.3, 9.9, 10.4], "bonds_at_the_saddle": "Al–Cl 3.20 Å", "log10_prefactor": 13.0}, {"step": "AlCl* → Al* + Cl*", "times": "4", "rev-vdW-DF2": [-0.26, 0.14, 10.9, 11.1, 11.3], "r²SCAN+rVV10": [-0.25, 0.22, 10.0, 10.4, 10.7], "optB88-vdW": [-0.29, 0.11, 11.2, 11.4, 11.6], "RPBE": [-0.35, 0.1, 11.4, 11.5, 11.7], "bonds_at_the_saddle": "Al–Cl 3.68 Å", "log10_prefactor": 12.4}, {"step": "Al(acac)* + Cl* → Al(acac)Cl*", "times": "2", "rev-vdW-DF2": [-0.75, 0.15, 10.9, 11.2, 11.4], "r²SCAN+rVV10": [-0.93, 0.03, 12.2, 12.2, 12.3], "optB88-vdW": [-0.75, 0.26, 9.7, 10.2, 10.5], "RPBE": [-0.84, 0.07, 11.8, 11.9, 12.0], "bonds_at_the_saddle": "Al–Cl 2.98 Å", "log10_prefactor": 12.5}, {"step": "Al(acac)Cl* + Cl* → Al(acac)Cl2*", "times": "2", "rev-vdW-DF2": [0.05, 0.32, 8.8, 9.4, 9.9], "r²SCAN+rVV10": [0.06, 0.26, 9.5, 10.0, 10.3], "optB88-vdW": [0.12, 0.42, 7.8, 8.6, 9.1], "RPBE": [0.16, 0.38, 8.3, 9.0, 9.5], "bonds_at_the_saddle": "Al–Cl 4.25 Å", "log10_prefactor": 12.3}, {"step": "Al(acac)Cl2* → Al(acac)Cl2(g)", "times": "2", "rev-vdW-DF2": [2.04, 2.04, -2.1, 1.6, 4.2], "r²SCAN+rVV10": [2.05, 2.05, -2.2, 1.6, 4.2], "optB88-vdW": [2.23, 2.23, -4.2, -0.1, 2.8], "RPBE": [0.39, 0.39, 13.0, 13.1, 13.1], "log10_prefactor": 19.6}, {"step": "4 Cu(s) + Al* → Cu4Al(s)", "times": "1/2", "reaction_energy_eV": {"rev-vdW-DF2": -0.63, "r²SCAN+rVV10": -0.77, "optB88-vdW": -0.58, "RPBE": -0.64}}, {"step": "9/7 Cu4Al(s) + Al* → 4/7 Cu9Al4(s)", "times": "7/18", "reaction_energy_eV": {"rev-vdW-DF2": -0.9, "r²SCAN+rVV10": -1.09, "optB88-vdW": -0.78, "RPBE": -0.82}}, {"step": "1/14 Cu9Al4(s) + Al* → 9/14 CuAl2(s)", "times": "28/9", "reaction_energy_eV": {"rev-vdW-DF2": -0.19, "r²SCAN+rVV10": -0.25, "optB88-vdW": -0.14, "RPBE": -0.15}}]}, {"dose": "H2", "sum": "4 H2(g) + 8 Cl* → 8 HCl(g)", "steps": [{"step": "H2(g) → H2*", "times": "4", "rev-vdW-DF2": [-0.05, 0.0, 5.8, 5.7, 5.7], "r²SCAN+rVV10": [-0.05, 0.0, 5.8, 5.7, 5.7], "optB88-vdW": [-0.06, 0.0, 5.8, 5.7, 5.7], "RPBE": [0.01, 0.01, 5.8, 5.7, 5.7]}, {"step": "H2* → 2 H*", "times": "4", "rev-vdW-DF2": [-0.13, 0.63, 3.9, 4.9, 5.5], "r²SCAN+rVV10": [-0.1, 0.56, 4.7, 5.5, 6.0], "optB88-vdW": [-0.22, 0.68, 3.5, 4.5, 5.2], "RPBE": [-0.07, 0.73, 2.8, 4.0, 4.7], "bonds_at_the_saddle": "H–H 1.10 Å", "log10_prefactor": 10.4}, {"step": "Cl* + H* → HCl*", "times": "8", "rev-vdW-DF2": [1.48, 1.54, -3.3, -0.4, 1.6], "r²SCAN+rVV10": [1.49, 1.53, -3.1, -0.3, 1.6], "optB88-vdW": [1.62, 1.69, -4.8, -1.7, 0.5], "RPBE": [1.35, 1.51, -2.9, -0.1, 1.8], "bonds_at_the_saddle": "Cl–H 1.43 Å", "log10_prefactor": 13.1}, {"step": "HCl* → HCl(g)", "times": "8", "rev-vdW-DF2": [0.23, 0.23, 11.9, 12.2, 12.4], "r²SCAN+rVV10": [0.23, 0.23, 12.0, 12.3, 12.5], "optB88-vdW": [0.26, 0.26, 11.7, 12.0, 12.3], "RPBE": [0.06, 0.06, 13.0, 13.1, 13.1], "log10_prefactor": 14.3}]}]}, "competing_reactions": {"fastest_steps_of_each_reactant_and_ligand": {"Cu(acac)2*": [{"step": "Cu(acac)2* → Cu(acac)* + acac*, with no saddle by assumption", "values": "as above"}, {"step": "Cu(acac)2* → Cu(acac)* + acac*", "rev-vdW-DF2": [-1.49, 0.43, 8.3, 9.1, 9.7], "r²SCAN+rVV10": [-1.41, 0.55, 7.1, 8.1, 8.8], "optB88-vdW": [-1.62, 0.45, 8.2, 9.0, 9.6], "RPBE": [-1.33, 0.27, 10.0, 10.5, 10.9], "bonds_at_the_saddle": "Cu–O 2.38 Å", "log10_prefactor": 12.9}, {"step": "Cu(acac)2* → Cu(CH3C(O)CHC(CH2)O)(acac)* + H*", "rev-vdW-DF2": [-0.53, 1.11, 3.1, 4.9, 6.2], "r²SCAN+rVV10": [-0.35, 1.38, 0.3, 2.6, 4.2], "optB88-vdW": [-0.65, 1.16, 2.6, 4.5, 5.8], "RPBE": [-0.37, 0.87, 5.7, 7.1, 8.0], "bonds_at_the_saddle": "C–H 1.62 Å", "log10_prefactor": 14.7}, {"step": "Cu(acac)2* → Cu(acac)2(g)", "rev-vdW-DF2": [4.62, 4.62, -29.0, -20.4, -14.5], "r²SCAN+rVV10": [4.73, 4.73, -30.2, -21.4, -15.3], "optB88-vdW": [4.96, 4.96, -32.6, -23.4, -17.0], "RPBE": [2.21, 2.21, -3.3, 0.8, 3.6], "log10_prefactor": 20.2}], "AlCl3*": [{"step": "AlCl3* → AlCl2* + Cl*", "values": "as above"}, {"step": "AlCl3* → AlCl3(g)", "rev-vdW-DF2": [1.83, 1.83, -2.4, 0.8, 3.0], "r²SCAN+rVV10": [1.8, 1.8, -2.2, 1.0, 3.2], "optB88-vdW": [1.92, 1.92, -3.5, -0.1, 2.3], "RPBE": [1.13, 1.13, 5.0, 6.9, 8.2], "log10_prefactor": 16.9}], "H2*": [{"step": "H2* → H2(g)", "rev-vdW-DF2": [0.05, 0.05, 11.3, 11.2, 11.2], "r²SCAN+rVV10": [0.05, 0.05, 11.3, 11.3, 11.2], "optB88-vdW": [0.06, 0.06, 11.2, 11.1, 11.1], "RPBE": [-0.01, 0.0, 12.0, 11.8, 11.6], "log10_prefactor": 11.7}, {"step": "H2* → 2 H*", "values": "as above"}], "acac*": [{"step": "acac* → CH3CCHC(CH3)O* + O*", "rev-vdW-DF2": [-1.26, 0.16, 11.9, 12.2, 12.4], "r²SCAN+rVV10": [-1.34, 0.15, 12.0, 12.3, 12.5], "optB88-vdW": [-1.3, 0.14, 12.2, 12.4, 12.6], "RPBE": [-1.32, 0.07, 12.9, 13.0, 13.1], "bonds_at_the_saddle": "C–O 1.92 Å", "log10_prefactor": 13.6}, {"step": "acac* → CH3C(O)CHC(CH2)O* + H*", "rev-vdW-DF2": [-0.05, 1.12, 2.3, 4.1, 5.3], "r²SCAN+rVV10": [0.03, 1.3, 0.5, 2.5, 4.0], "optB88-vdW": [-0.07, 1.08, 2.8, 4.5, 5.7], "RPBE": [0.06, 1.22, 1.3, 3.2, 4.6], "bonds_at_the_saddle": "C–H 1.75 Å", "log10_prefactor": 14.0}]}, "the_precursor_alone": {"about": "One dose and purge of the precursor on the clean face at 400 °C, in rev-vdW-DF2's simulation.", "gases_given_off_less_taken_up_per_nm2": {"H2(g)": 12, "CH2CCHCCH(g)": 8.2, "Cu(acac)2(g)": -5.2}, "left_on_each_nm2": {"O*": 16, "Al(acac)*": 2.3, "Al*": 0.73, "Cu*": 0.18}, "one_of_its_routes": "3 CuAl2(s) + Cu(acac)2(g) → 4 CuAl(s) + 2 Al(acac)*", "steps": [{"step": "Cu(acac)2(g) → Cu(acac)2*", "values": "as above"}, {"step": "Cu(acac)2* → Cu(acac)* + acac*, with no saddle by assumption", "values": "as above"}, {"step": "Cu(acac)* → Cu* + acac*", "values": "as above"}, {"step": "Cu* → Cu(s)", "values": "as above"}, {"step": "CuAl2(s) → CuAl(s) + Al*", "times": "3", "reaction_energy_eV": {"rev-vdW-DF2": 0.12, "r²SCAN+rVV10": 0.16, "optB88-vdW": 0.06, "RPBE": 0.08}}, {"step": "Al* + acac* → Al(acac)*", "times": "2", "values": "as above"}, {"step": "Cu(s) + Al* → CuAl(s)", "reaction_energy_eV": {"rev-vdW-DF2": -0.51, "r²SCAN+rVV10": -0.64, "optB88-vdW": -0.46, "RPBE": -0.46}}]}, "by_thermodynamics": {"about": "Each reactant's most favourable overall reaction by itself or with the film, whatever its rate, among the calculated solids and this network's gases, by rev-vdW-DF2's free energy at 300 °C.", "Cu(acac)2": {"reaction": "17 CuAl2(s) + Cu(acac)2(g) → 4/3 Al2O3(s) + 10/3 Al4C3(s) + 18 CuAl(s) + 7 H2(g)", "electronic energy, and free energy at 200, 300 and 400 °C with each gas at 1 bar, in eV": {"rev-vdW-DF2": [-17.34, -20.57, -20.88, -21.2], "r²SCAN+rVV10": [-19.8, -23.02, -23.34, -23.66], "optB88-vdW": [-19.95, -23.18, -23.49, -23.81], "RPBE": [-11.14, -14.36, -14.67, -14.99]}, "agreement": "The functionals agree on the sign at 300 °C, where they differ by up to 8.82 eV, or 43% of its mean size."}, "AlCl3": {"reaction": "AlCl3(g) → 1/2 [AlCl3]2(g)", "electronic energy, and free energy at 200, 300 and 400 °C with each gas at 1 bar, in eV": {"rev-vdW-DF2": [-0.63, -0.22, -0.14, -0.06], "r²SCAN+rVV10": [-0.72, -0.3, -0.23, -0.15], "optB88-vdW": [-0.65, -0.24, -0.16, -0.08], "RPBE": [-0.46, -0.05, 0.03, 0.11]}, "agreement": "The functionals disagree on the sign at 300 °C, where they differ by up to 0.26 eV, or 186% of its mean size."}, "H2": "none"}, "decomposition_in_the_gas": {"method": "Single points in Gaussian bases in our DFT code, on PBE0-D3(BJ) structures, for the single steps that a search with the learned potential OrbMol-v2 found likeliest. Saddles have transition-state theory's rates, and bonds that break without one a ceiling, from rejoining at every collision. The rates are for 10 Pa of the vapour in 100 Pa of N2, and are forward ones alone, so less is lost where the products rejoin. Surfaces, chains and routes of several steps aren't counted, and can be far faster. Against 5 measured rates of silanes' and aluminium alkyls' eliminations at high pressure, the rates were off by a mean factor of 18.1 in ωB97M-V, 19.8 in PBE0-D3(BJ) and 86.0 in r²SCAN-D4. As free-energy barriers, in ωB97M-V, 8 differences between them of over 0.2 eV (0.68 on average) were 29% off, and 100% had the right sign. So ωB97M-V missed our pass mark (tenfold, with differences under 50% off and 85% right in sign). No transition metal's rate was checked, nor the slowing at low pressure. These rates aren't in the simulation.", "Cu(acac)2": {"fastest_at_400_°C": "Cu(acac)2 → Cu(acac) + acac", "log10 of a ceiling on the calculated channels' forward rate per second at 200, 300 and 400 °C": {"ωB97M-V": [-11.2, -6.0, -2.1], "PBE0-D3(BJ)": [-11.6, -6.8, -3.0], "r²SCAN-D4": [-8.2, -4.2, -1.4], "ωB97M(2)": [-9.2, -4.1, -0.4]}}, "AlCl3": {"fastest_at_400_°C": "AlCl3 → AlCl2 + Cl", "log10 of a ceiling on the calculated channels' forward rate per second at 200, 300 and 400 °C": {"ωB97M-V": [-40.4, -30.4, -24.0], "PBE0-D3(BJ)": [-38.6, -28.8, -22.6], "r²SCAN-D4": [-38.8, -29.1, -22.9], "ωB97M(2)": [-39.3, -29.6, -23.4], "CCSD(T)": [-39.3, -29.6, -23.4]}, "notes_on_the_results": {"doubts": ["The splitting of Al2Cl6 isn't counted as decomposition. In ωB97M-V, 0.134% of the formula units in 10 Pa are single AlCl3 at 100 °C, and 99.8% at 400 °C. The total lacks their reactions with each other, and the oligomers' own channels."]}}, "H2": {"fastest_at_400_°C": "H2 → 2 H", "log10 of a ceiling on the calculated channels' forward rate per second at 200, 300 and 400 °C": {"ωB97M-V": [-39.8, -31.6, -25.8], "PBE0-D3(BJ)": [-38.0, -30.1, -24.5], "r²SCAN-D4": [-39.4, -31.3, -25.6], "ωB97M(2)": [-39.8, -31.6, -25.8], "CCSD(T)": [-40.2, -31.9, -26.1]}}}}, "simulated_growth": {"about": "Simulated every 25 °C. Growth is the metal's atoms a nm² in the last cycle, and counts from 0.15. It's unlimited, as in chemical vapour deposition, if it's over 30 or if a dose of the precursor by itself still deposits over a quarter as much after 200 to 1,900 s of it, on the shared steps, which lack any traps or routes that this cycle's add. That deposit may then still be changing, by tenfold or more. What one reactant deposits otherwise is named at about that share, and etching is a net loss of the metal. Such rates assume an endless supply of gas. Self-limited growth needn't be saturated, since the cycle may clear the residues that stop a reactant by itself. A window is where growth is self-limited, the metal's share of the deposit is within 9 at.% of the film's, the precursor doesn't go on depositing with its residues, and no foreign solid is named. One is named only if it's favoured at the end of every dose (in unlimited growth, of the precursor's), among the elements and the incomplete set of compounds, nearly all binary, that were calculated. The face also has to hold over one atom a nm² of each of its foreign elements, even if only in whole ligands, so a solid may be favoured within a window too. Of several, the one that gains most for each of its atoms is named, though another may be more stable. All four functionals put every checked deposition from a halide, a carbonyl or RuO4 too far uphill, by about half of its enthalpy's mean size, so a lack of growth, or etching, may be false even where they agree.", "doubt": "As the precursor lands, a ligand already lets go of much of its hold on the metal, so its binding includes that, and its first barriers aren't those of the whole molecule. Whether a search finds such a form is partly chance, and can make similar precursors' binding differ by over 2 eV. The precursor's carbon has no sink in the model's main runs, so any that stays shuts the face, and limits the growth by assumption. A lack of deposition by the precursor alone, or a window's upper end, is therefore no sign that it's stable. In the other limit, if its carbon can also become graphite with no barrier, which may be too easy, the precursor alone still stops up to 650 °C in rev-vdW-DF2. Other residues, or fragments that don't reach bare C, can still shut the face, so that is no sign of stability either. Near or below the simulated amounts of Cu* and O*, DFT's layers rebuild the face or react, so their saturation is unsure, and a real face may go on reacting.", "rev-vdW-DF2": {"outcomes": {"50 to 325 °C": "no growth of CuAl2, with solid Al2O3 favoured", "350 to 525 °C": "no growth of CuAl2", "550 to 600 °C": "etching", "625 to 650 °C": "etching; a dose converts or removes nearly all of the main solid within reach, so the amounts may depend on that assumed depth"}, "°C": [100, 150, 200, 250, 300, 350, 400], "Cu in a cycle": [0, 0, 0, 0, -0.014, 0, 0], "Al in a cycle": [0, 0, 0, -0.01, -0.032, 0, 0], "Cu from the precursor alone, with no sink for its carbon": [0, 0, 0, 0, 0, 0, 0], "Cu from the precursor alone, if its residues can form solids, and its carbon graphite, with no barrier": [0, 0, 0, 0, 0, 0, 0], "still_changing_in_the_last_cycle": "300 to 350 °C", "earlier_cycles_that_did_grow_where_the_last_doesn't,_if_ten_or_more": {"50 °C": 13}, "C left in broken ligands by its first dose": [12, 10, 0, 0, 0, 0, 0], "at_400_°C_where_the_cycles_give_no_growth": {"left_on_each_nm2": {"O*": 16, "Cu*": 7.0, "Cl*": 5.0}, "most_limiting_step": "The face is still slowly filling with O, of which the doses remove less than they bring."}}, "r²SCAN+rVV10": {"outcomes": {"50 to 550 °C": "no growth of CuAl2, with solid Al2O3 favoured", "575 to 650 °C": "no growth of CuAl2"}, "°C": [100, 150, 200, 250, 300, 350, 400], "Cu in a cycle": [0, 0.0068, 0, 0, 0, 0, 0], "Al in a cycle": [0, 0, 0, 0, 0, 0, 0], "Cu from the precursor alone, with no sink for its carbon": [0, 0.011, 0, 0, 0, 0, 0], "Cu from the precursor alone, if its residues can form solids, and its carbon graphite, with no barrier": [0, 0.011, 0, 0, 0, 0, 0], "still_changing_in_the_last_cycle": "100 and 350 °C", "where_the_film_loses_almost_only_Al,_which_can't_last": "325 °C", "earlier_cycles_that_did_grow_where_the_last_doesn't,_if_ten_or_more": {"150 °C": 10}, "C left in broken ligands by its first dose": [12, 12, 10, 0, 0, 0, 0.016], "at_400_°C_where_the_cycles_give_no_growth": {"left_on_each_nm2": {"O*": 16, "Cl*": 3.8, "Cu*": 1.1}, "most_limiting_step": "None was confirmed. Making Cl* + H* → HCl* ten times faster both ways raises the growth a few cycles later from 1.2e-05 to 0.00042, the most of 6 tried that pile up no residue, but that gain fades. Over the last 20 of 200 more cycles the mean growth is 1.7e-06 with that haste, and 1.7e-06 without. No other step was followed so long."}}, "optB88-vdW": {"outcomes": {"50 to 300 °C": "no growth of CuAl2, with solid Al2O3 favoured", "325 to 525 °C": "no growth of CuAl2", "550 to 575 °C": "etching", "600 to 650 °C": "etching; a dose converts or removes nearly all of the main solid within reach, so the amounts may depend on that assumed depth"}, "°C": [100, 150, 200, 250, 300, 350, 400], "Cu in a cycle": [0.016, 0, 0, -0.011, 0, 0, 0], "Al in a cycle": [-0.0086, 0, 0, -0.035, -0.098, 0, 0], "Cu from the precursor alone, with no sink for its carbon": [0, 0, 0, 0, 0, 0, 0], "Cu from the precursor alone, if its residues can form solids, and its carbon graphite, with no barrier": [0, 0, 0, 0, 0, 0, 0], "still_changing_in_the_last_cycle": "100 to 125 and 250 to 300 °C", "C left in broken ligands by its first dose": [12, 11, 0, 0, 0, 0, 0], "at_400_°C_where_the_cycles_give_no_growth": {"left_on_each_nm2": {"O*": 16, "Cu*": 9.1, "Cl*": 7.5}}}, "RPBE": {"outcomes": {"50 to 150 °C": "no growth of CuAl2, with solid Al2O3 favoured", "175 to 225 °C": "no growth of CuAl2, with solid C favoured", "250 to 300 °C": "no growth of CuAl2, with solid Al2O3 favoured", "325 to 400 °C": "no growth of CuAl2", "425 to 450 °C": "etching", "475 to 650 °C": "etching; a dose converts or removes nearly all of the main solid within reach, so the amounts may depend on that assumed depth"}, "°C": [100, 150, 200, 250, 300, 350, 400], "Cu in a cycle": [0.006, 0, -0.033, 0, 0, 0, -0.032], "Al in a cycle": [-0.017, -0.011, -0.062, -0.029, -0.075, 0, -0.065], "Cu from the precursor alone, with no sink for its carbon": [0, 0.0052, 0, 0, 0, 0, 0], "Cu from the precursor alone, if its residues can form solids, and its carbon graphite, with no barrier": [0, 0.0052, 0, 0, 0, 0, 0], "still_changing_in_the_last_cycle": "175 to 250 °C", "where_the_film_loses_almost_only_Al,_which_can't_last": "150 and 275 to 300 °C", "C left in broken ligands by its first dose": [10, 10, 8.7, 0, 0, 0, 0], "at_400_°C_where_the_cycles_give_no_growth": {"left_on_each_nm2": {"Cu*": 11, "O*": 11, "Cl*": 3.9}}}, "rev-vdW-DF2, if every adsorbate crowds every other": {"50 to 200 °C": "no growth of CuAl2, with solid Al2O3 favoured", "225 to 250 °C": "no growth of CuAl2, with solid C favoured", "275 to 650 °C": "no growth of CuAl2, with solid Al2O3 favoured"}, "rev-vdW-DF2, if a metal atom can join or leave the film with one halogen, as at a kink": {"50 to 325 °C": "no growth of CuAl2, with solid Al2O3 favoured", "350 to 525 °C": "no growth of CuAl2", "550 to 600 °C": "etching", "625 to 650 °C": "etching; a dose converts or removes nearly all of the main solid within reach, so the amounts may depend on that assumed depth"}}, "one_simulated_cycle": {"about": "Cycle 100 of rev-vdW-DF2's simulation at 400 °C, on each nm². Only the largest amounts are given.", "doses": [{"dose": "Cu(acac)2", "gases_given_off_less_taken_up": {}, "left_after_its_purge": {"O*": 16, "Cu*": 7.0, "Cl*": 5.0}, "change_in_solids": {}}, {"dose": "AlCl3", "gases_given_off_less_taken_up": {"AlCl(g)": 0.96, "AlCl3(g)": -0.94, "[AlCl3]2(g)": -0.011}, "left_after_its_purge": {"O*": 16, "Cu*": 7.0, "Cl*": 6.9}, "change_in_solids": {}}, {"dose": "H2", "gases_given_off_less_taken_up": {"HCl(g)": 1.9, "H2(g)": -0.96}, "left_after_its_purge": {"O*": 16, "Cu*": 7.0, "Cl*": 5.0}, "change_in_solids": {}}]}, "simulated_window_up_to_400_°C": {"rev-vdW-DF2": "none", "r²SCAN+rVV10": "none", "optB88-vdW": "none", "RPBE": "none", "agreement": "No functional has one.", "rev-vdW-DF2, if every adsorbate crowds every other": "none", "rev-vdW-DF2, if a metal atom can join or leave the film with one halogen, as at a kink": "none"}}